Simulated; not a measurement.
{"title": "On GaF₃(01-12) with one added GaF₃ unit, one Ga atom takes 2 CH₃ in exchange for the surface's halide", "sort": "ligand exchange", "process": "A model of a step in thermal atomic layer etching. Materials and reagents are varied systematically, so this pair needn't be a known or workable etch.", "surface": "GaF₃(01-12) with one added GaF₃ unit. The reacting atom is the added Ga. It starts with 6 F as neighbours, of which 1 F is terminal.", "notation": "Each energy is that of its equation's right side less the left, so it's negative where energy is released. What isn't in square brackets is a gas.", "series": [{"series": "On fluorides and fluorinated surfaces, a metal atom takes 2 CH₃ in exchange for the surface's halide", "what_changes": "the surface", "here": "GaF₃(01-12) with one added GaF₃ unit"}, {"series": "On surfaces of GaF₃, a metal atom takes 2 CH₃ in exchange for the surface's halide", "what_changes": "the face or the site", "here": "GaF₃(01-12) with one added GaF₃ unit"}, {"series": "On GaF₃(01-12) with one added GaF₃ unit, one Ga atom takes 2 of an anionic ligand in exchange for the surface's halide", "what_changes": "the ligand", "here": "CH₃"}, {"series": "On GaF₃(01-12) with one added GaF₃ unit, one Ga atom takes one CH₃ after another", "what_changes": "their number", "here": 2}], "method": {"slab": "The slab was cut from the crystal, at r²SCAN+rVV10's lattice, as a stoichiometric and nonpolar one whose ending the learned potential PET-MAD chose. Both its sides were relaxed in r²SCAN+rVV10 before its lowest atoms were held. One formula unit was then put on top, in the lowest place that the potential found, as a model of a rough surface. For this record DFT relaxed all but the 56 held atoms of the slab's 196 (Ga₄₉F₁₄₇), in a periodic cell of 14.21 by 14.21 Å at 86° (2.01 nm²) that is 32.5 Å high.", "dft": "Plane-wave PAW DFT in our DFT code, with a cutoff of 570 eV (around which the plane waves fade out), the Γ point alone, Gaussian smearing of 0.02 eV and a dipole correction. Each gas is one molecule in a box, at the same cutoff. Structures were converged on r²SCAN+rVV10's own forces, to 0.03 eV/Å unless a doubt says otherwise, by our optimiser, in which a learned potential only chooses the next point. Each energy is then a single point with a search for lower electronic states, magnetic ones included. The values in HSE06-D3(BJ), rev-vdW-DF2, RPBE and ωB97M-V are such single points on r²SCAN+rVV10's structures, and not those methods' own minima or saddles. RPBE has no dispersion term, so can put a state that dispersion binds, as it does a large adsorbed molecule, far too high.", "search": "Each changed surface was searched with the potential PET-MAD-S 1.6, learned from r²SCAN without spin, with D3(BJ) added, in 144 to 480 relaxations from random starts, short hot dynamics, ligands placed anew and hops of anions. Only forms in which every ligand is whole and bonded to the reacting atom, and no other metal atom has moved by over 1.6 Å, were counted. Those counts include a deeper search, from new starts and with more moves of anions, for the surface with 2 CH₃ on its Ga atom and 2 F fewer and the surface without its Ga atom and 3 F. The vacancy was also searched without the limit on moves, which gained 0.1 eV at most. Molecules' shapes and spins were searched with the learned potential OrbMol-v2. DFT relaxed the lowest one or few of each, and its own lowest is given. A lower form may exist.", "crystal": "The bulk crystal is GaF₃ in the space group R-3c, relaxed in r²SCAN+rVV10, with a 5×5×5 mesh of k-points."}, "known_errors": ["This sort missed our check against the temperatures at which chlorosilanes and TiCl₄ begin to etch fluoride powders, which tests only an order. Over 17 cases, the energy of an atom's whole removal from one flat face in r²SCAN+rVV10 put 28 of 38 like pairs (74%) in the measured order, where the mark was 75% and chance gives 50%. Those cases rest on seven slabs, and no other ligand or sort of surface was tested.", "A search with twice the effort and another seed led DFT to a form of one of the changed surfaces over 0.1 eV lower in 11 of 46 repeated cases (by up to 1.33 eV). Those repeats were made without any deeper search. On halides, slabs with 1.5 to 2.1 times the atoms changed 12 cases' energies by 0.076 eV on average (2.1% of their mean size), and by at most 0.22. VASP, on the same structures and where it found the same total moments, changed 26 cases' energies by 0.035 eV on average (1.3% of their mean size), and by at most 0.18. A finer k-mesh changed 24 cases' energies by 0.007 eV on average (0.2% of their mean size), and by at most 0.08.", "With two or more ligands on the atom, one search alone can miss a far lower form. ", "Molecules and crystals passed our check of the changes between like cases, against measured or tabulated enthalpies, which include the vibrations that these energies lack. r²SCAN+rVV10's mean errors, with their shares of the enthalpies' mean size, were 0.17 eV (5%) for 19 sublimations of halides, 0.10 eV (9%) for 13 gaseous dimers and adducts, 0.31 eV (33%) for 9 gas reactions that each exchange two to four F for Cl (half of it from InF₃ alone) and 0.33 eV (35%) for 4 reactions that form gaseous acetylacetonates. In the first two groups its values mostly lie above the enthalpies. On r²SCAN+rVV10's structures the four shares were 4, 8, 50 and 52% in HSE06-D3(BJ); 11, 10, 39 and 46% in rev-vdW-DF2; 43, 42, 41 and 53% in RPBE; 4, 5, 35 and 24% in ωB97M-V.", "Energies are electronic ones, extrapolated to no smearing, with no zero-point, thermal or entropy terms and no spin–orbit coupling. They hold for this slab and coverage, and the slab's size wasn't varied for this case.", "These are differences between minima. No barrier was calculated, nor any decomposition of the ligands, and each gas is the one written molecule, though some would condense or form larger ones."], "values": [{"quantity": "energy to take up the last ligand from its acid", "definition": "[the surface with 1 CH₃ on its Ga atom and 1 F fewer] + CH₄ → [the surface with 2 CH₃ on its Ga atom and 2 F fewer] + HF", "eV": {"r²SCAN+rVV10": 1.34, "HSE06-D3(BJ)": 0.99, "rev-vdW-DF2": 0.98, "RPBE": 0.7, "ωB97M-V": 1.19}, "agreement": "The 4 methods with dispersion agree on the sign, and span 0.36 eV, or 27% of r²SCAN+rVV10's value. RPBE, without dispersion, has the same sign as r²SCAN+rVV10."}, {"quantity": "energy for the atom to leave with its ligands", "definition": "[the surface with 2 CH₃ on its Ga atom and 2 F fewer] → [the surface without its Ga atom and 3 F] + GaF(CH₃)₂", "eV": {"r²SCAN+rVV10": 2.73, "HSE06-D3(BJ)": 2.51, "rev-vdW-DF2": 2.29, "RPBE": 1.39, "ωB97M-V": 2.65}, "agreement": "The 4 methods with dispersion agree on the sign, and span 0.44 eV, or 16% of r²SCAN+rVV10's value. RPBE, without dispersion, has the same sign as r²SCAN+rVV10."}, {"quantity": "energy for the atom to leave as its plain halide", "definition": "[the starting surface] → [the surface without its Ga atom and 3 F] + GaF₃", "eV": {"r²SCAN+rVV10": 3.0, "HSE06-D3(BJ)": 2.49, "rev-vdW-DF2": 2.16, "RPBE": 0.95, "ωB97M-V": 2.8}, "agreement": "The 4 methods with dispersion agree on the sign, and span 0.84 eV, or 28% of r²SCAN+rVV10's value. RPBE, without dispersion, has the same sign as r²SCAN+rVV10."}, {"quantity": "energy of the whole removal from this site", "definition": "[the starting surface] + 2 CH₄ → [the surface without its Ga atom and 3 F] + GaF(CH₃)₂ + 2 HF", "eV": {"r²SCAN+rVV10": 4.62, "HSE06-D3(BJ)": 3.9, "rev-vdW-DF2": 3.64, "RPBE": 2.46, "ωB97M-V": 4.28}, "agreement": "The 4 methods with dispersion agree on the sign, and span 0.98 eV, or 21% of r²SCAN+rVV10's value. RPBE, without dispersion, has the same sign as r²SCAN+rVV10."}, {"quantity": "energy of the whole removal from the bulk crystal", "definition": "[one Ga atom's share of the bulk crystal] + 2 CH₄ → GaF(CH₃)₂ + 2 HF", "eV": {"r²SCAN+rVV10": 4.55, "HSE06-D3(BJ)": 3.95, "rev-vdW-DF2": 3.69, "RPBE": 2.65, "ωB97M-V": 4.24}, "agreement": "The 4 methods with dispersion agree on the sign, and span 0.86 eV, or 19% of r²SCAN+rVV10's value. RPBE, without dispersion, has the same sign as r²SCAN+rVV10."}, {"quantity": "dimerisation energy of the product", "definition": "2 GaF(CH₃)₂ → (GaF(CH₃)₂)₂", "eV": {"r²SCAN+rVV10": -1.79, "HSE06-D3(BJ)": -1.61, "rev-vdW-DF2": -1.49, "RPBE": -1.07, "ωB97M-V": -1.71}, "agreement": "The 4 methods with dispersion agree on the sign, and span 0.30 eV, or 17% of r²SCAN+rVV10's value. RPBE, without dispersion, has the same sign as r²SCAN+rVV10."}, {"quantity": "energy to take up the last ligand from another reagent", "definition": "[the surface with 1 CH₃ on its Ga atom and 1 F fewer] + Al(CH₃)₃ → [the surface with 2 CH₃ on its Ga atom and 2 F fewer] + AlF(CH₃)₂", "eV": {"r²SCAN+rVV10": -0.83, "HSE06-D3(BJ)": -1.05, "rev-vdW-DF2": -1.13, "RPBE": -1.36, "ωB97M-V": -0.92}, "agreement": "The 4 methods with dispersion agree on the sign, and span 0.30 eV, or 36% of r²SCAN+rVV10's value. RPBE, without dispersion, has the same sign as r²SCAN+rVV10."}, {"quantity": "energy of the whole removal from this site by that reagent", "definition": "[the starting surface] + 2 Al(CH₃)₃ → [the surface without its Ga atom and 3 F] + GaF(CH₃)₂ + 2 AlF(CH₃)₂", "eV": {"r²SCAN+rVV10": 0.28, "HSE06-D3(BJ)": -0.18, "rev-vdW-DF2": -0.57, "RPBE": -1.66, "ωB97M-V": 0.05}, "agreement": "The 4 methods with dispersion disagree on the sign, and span 0.85 eV, at least twice the size of r²SCAN+rVV10's value. RPBE, without dispersion, has the opposite sign to r²SCAN+rVV10."}], "notes": ["In the search for the surface with 2 CH₃ on its Ga atom and 2 F fewer, the learned potential met a form 0.18 eV below its own lowest, in which a ligand broke up or bonded to another atom than a metal's, and which DFT didn't calculate. That form was passed over, so the state may be metastable."], "states": {"about": "All of these are r²SCAN+rVV10's, unless a key names another method. An atom's number is its place in the cell, and a bonded neighbour is any atom within about 1.3 times the sum of the covalent radii. A slab's gap and edges are those of the whole thin slab at its k-points, surface states and underside included, so they aren't the material's own. Where a molecule has no bound empty level, its LUMO is a state of its box. The dipole is the whole cell's, and is positive where its positive end is on top. Numbers differ from state to state. Positions are those of the reacting atom, its ligands and their bonded neighbours, or of the atoms around a vacancy, with the vacuum along +z.", "each": [{"state": "the starting surface", "formula": "Ga₄₉F₁₄₇", "bonded_neighbours_Å": {"Ga193": "F195 1.72, F194 1.91, F196 1.93, F177 1.97, F184 1.98, F172 2.29"}, "bonds_that_tie_it_to_the_surface_Å": {"Ga193": [1.91, 1.93, 1.97, 1.98, 2.29]}, "bader_charges_e": {"Ga193": 2.18}, "gap_eV": {"r²SCAN+rVV10": 4.47, "HSE06-D3(BJ)": 6.02}, "band_edges_from_the_vacuum_eV": {"r²SCAN+rVV10": {"highest_filled": -10.18, "lowest_empty": -5.71}, "HSE06-D3(BJ)": {"highest_filled": -11.37, "lowest_empty": -5.35}}, "dipole_e_Å": 0.08, "positions_Å": "F172 0.56 9.53 14.96; F177 -1.67 8.30 16.71; F184 1.10 10.98 16.79; Ga193 -0.15 9.48 17.13; F194 -1.40 10.79 16.54; F195 -0.20 9.50 18.85; F196 1.08 8.05 16.71"}, {"state": "the surface with 1 CH₃ on its Ga atom and 1 F fewer", "formula": "Ga₄₉CH₃F₁₄₆", "other_starts_relaxed_by_dft_lie_higher_by_eV": [0.0, 0.42, 0.45], "bonded_neighbours_Å": {"Ga193": "C196 1.92, F194 1.94, F195 1.98, F177 2.04, F184 2.05"}, "bonds_that_tie_it_to_the_surface_Å": {"Ga193": [1.94, 1.98, 2.04, 2.05]}, "ligands'_bonds_to_metal_atoms_Å": ["CH₃: C196–Ga193 1.92"], "rise_from_its_starting_place_Å": 0.17, "bader_charges_e": {"Ga193": 1.83, "C196": -0.39, "sum over the ligands": -0.25}, "gap_eV": {"r²SCAN+rVV10": 4.0, "HSE06-D3(BJ)": 4.99}, "dipole_e_Å": 0.85}, {"state": "the surface with 2 CH₃ on its Ga atom and 2 F fewer", "formula": "Ga₄₉C₂H₆F₁₄₅", "other_starts_relaxed_by_dft_lie_higher_by_eV": [0.5], "bonded_neighbours_Å": {"Ga193": "C195 1.92, C199 1.93, F194 1.97, F184 2.05"}, "bonds_that_tie_it_to_the_surface_Å": {"Ga193": [1.97, 2.05]}, "ligands'_bonds_to_metal_atoms_Å": ["CH₃: C195–Ga193 1.92", "CH₃: C199–Ga193 1.93"], "rise_from_its_starting_place_Å": 0.98, "bader_charges_e": {"Ga193": 1.52, "C195": -0.42, "C199": -0.41, "sum over the ligands": -0.66}, "gap_eV": {"r²SCAN+rVV10": 2.63, "HSE06-D3(BJ)": 3.57}, "band_edges_from_the_vacuum_eV": {"r²SCAN+rVV10": {"highest_filled": -7.7, "lowest_empty": -5.07}, "HSE06-D3(BJ)": {"highest_filled": -8.28, "lowest_empty": -4.7}}, "dipole_e_Å": 0.78, "positions_Å": "F184 1.14 11.79 16.72; Ga193 -0.24 11.18 18.11; F194 -1.47 10.89 16.60; C195 -0.81 12.87 18.83; H196 -1.75 12.75 19.36; H197 -0.07 13.27 19.53; H198 -0.96 13.59 18.03; C199 0.34 9.38 18.50; H200 0.17 9.12 19.55; H201 -0.23 8.69 17.88; H202 1.41 9.27 18.29"}, {"state": "CH₄", "formula": "CH₄", "bonded_neighbours_Å": {"H1": "C2 1.09"}, "bader_charges_e": {"H1": -0.01, "C2": 0.02}}, {"state": "HF", "formula": "HF", "bonded_neighbours_Å": {"H1": "F2 0.92"}, "bader_charges_e": {"H1": 0.72, "F2": -0.72}}, {"state": "the surface without its Ga atom and 3 F", "formula": "Ga₄₈F₁₄₄", "other_starts_relaxed_by_dft_lie_higher_by_eV": [0.28, 0.46], "bonded_neighbours_Å": {"F172": "Ga44 1.84, Ga48 1.94", "F184": "Ga48 1.74", "F177": "Ga15 1.74", "Ga44": "F173 1.83, F96 1.84, F172 1.84, F171 1.85, F175 1.85", "Ga29": "F78 1.83, F135 1.84, F116 1.84, F77 1.85, F97 1.85"}, "gap_eV": {"r²SCAN+rVV10": 4.49, "HSE06-D3(BJ)": 6.03}, "dipole_e_Å": 0.01, "positions_Å": "Ga29 -2.14 11.32 14.68; Ga44 1.17 7.77 14.68; F172 1.01 9.45 15.44; F177 -2.69 8.33 16.70; F184 1.10 11.87 16.70"}, {"state": "GaF(CH₃)₂", "formula": "GaC₂H₆F", "bonded_neighbours_Å": {"Ga1": "F2 1.77, C3 1.94, C7 1.94"}, "bader_charges_e": {"Ga1": 1.49, "F2": -0.76, "C3": -0.41, "C7": -0.41}, "homo_lumo_gap_eV": {"r²SCAN+rVV10": 5.87, "HSE06-D3(BJ)": 6.65}, "positions_Å": "Ga1 8.03 7.51 8.18; F2 8.15 6.05 7.19; C3 7.70 9.07 7.07; H4 8.49 9.15 6.32; H5 6.76 8.94 6.54; H6 7.66 9.99 7.64; C7 8.26 7.12 10.06; H8 9.24 6.66 10.21; H9 8.18 8.00 10.69; H10 7.51 6.39 10.36"}, {"state": "GaF₃", "formula": "GaF₃", "bonded_neighbours_Å": {"Ga1": "F4 1.72, F2 1.72, F3 1.72"}, "bader_charges_e": {"Ga1": 2.07, "F4": -0.69}}, {"state": "(GaF(CH₃)₂)₂", "formula": "Ga₂C₄H₁₂F₂", "bonded_neighbours_Å": {"Ga1": "C3 1.94, C7 1.94, F12 1.95, F2 1.95", "Ga11": "C13 1.94, C17 1.94, F2 1.95, F12 1.95"}, "bader_charges_e": {"Ga1": 1.56, "Ga11": 1.56, "F12": -0.78, "C17": -0.4}}, {"state": "Al(CH₃)₃", "formula": "AlC₃H₉", "bonded_neighbours_Å": {"Al1": "C2 1.95, C10 1.95, C6 1.95"}, "bader_charges_e": {"Al1": 2.35, "C10": -0.75}}, {"state": "AlF(CH₃)₂", "formula": "AlC₂H₆F", "bonded_neighbours_Å": {"Al1": "F2 1.66, C3 1.94, C7 1.94"}, "bader_charges_e": {"Al1": 2.41, "F2": -0.89, "C7": -0.77}}]}, "run_times": ["r²SCAN+rVV10 relaxation in our DFT code, with the learned potential PET-MAD choosing the steps, 13 runs (192 to 202 atoms): 109 to 635 s each on 16 vCPUs (AMD EPYC, Intel Xeon).", "r²SCAN+rVV10 single point in our DFT code, with a search for lower electronic states, 13 runs (192 to 202 atoms): 132 to 523 s each on 16 vCPUs (AMD EPYC, Intel Xeon, Intel Xeon 6975P-C).", "search for low forms with the learned potential PET-MAD and D3(BJ), 8 runs (192 to 202 atoms): 2,170 to 5,739 s each on 16 vCPUs (AMD EPYC, Intel Xeon).", "rev-vdW-DF2 single point in our DFT code, with a search for lower electronic states, 5 runs (192 to 202 atoms): 103 to 176 s each on 16 vCPUs (AMD EPYC, Intel Xeon).", "RPBE single point in our DFT code, with a search for lower electronic states, 5 runs (192 to 202 atoms): 83 to 362 s each on 16 vCPUs (AMD EPYC, Intel Xeon).", "HSE06-D3(BJ) single point in our DFT code, with a search for lower electronic states, 3 runs (192 to 196 atoms): 747 to 936 s each on 16 vCPUs (Intel Xeon).", "a run of our DFT code that needed more memory, 3 runs (192 to 196 atoms): 757 to 2,303 s each on 16 vCPUs (AMD EPYC, Intel Xeon).", "ωB97M-V single point in our DFT code, with a search for lower electronic states, 3 runs (192 to 196 atoms): 1,040 to 5,273 s each on 32 vCPUs (AMD EPYC, Intel Xeon).", "HSE06-D3(BJ) single point in our DFT code, with a search for lower electronic states, 2 runs (199 to 202 atoms): 26 s each on one H100.", "ωB97M-V single point in our DFT code, with a search for lower electronic states, 2 runs (199 to 202 atoms): 71 to 73 s each on one H100.", "search for a molecule's low forms with the learned potential OrbMol-v2, 7 runs (2 to 19 atoms): 12 to 72 s each on 8 vCPUs (AMD EPYC).", "r²SCAN+rVV10 relaxation of a molecule in our DFT code, with the learned potential OrbMol-v2 choosing the steps, 7 runs (2 to 20 atoms): 12 to 36 s each on 16 vCPUs (AMD EPYC).", "r²SCAN+rVV10 single point of a molecule in our DFT code, with a search for lower electronic states, 6 runs (2 to 13 atoms): 29 to 50 s each on 8 vCPUs (AMD EPYC).", "rev-vdW-DF2 single point of a molecule in our DFT code, with a search for lower electronic states, 6 runs (2 to 13 atoms): 18 to 47 s each on 8 vCPUs (AMD EPYC, Intel Xeon).", "RPBE single point of a molecule in our DFT code, with a search for lower electronic states, 6 runs (2 to 13 atoms): 9 to 20 s each on 8 vCPUs (AMD EPYC).", "HSE06-D3(BJ) single point of a molecule in our DFT code, with a search for lower electronic states, 6 runs (2 to 13 atoms): 19 to 41 s each on 8 vCPUs (AMD EPYC).", "ωB97M-V single point of a molecule in our DFT code, with a search for lower electronic states, 3 runs (2 to 5 atoms): 61 to 72 s each on 8 vCPUs (AMD EPYC).", "a run of our DFT code that needed more memory, 3 runs (10 to 13 atoms): 31 to 65 s each on 8 vCPUs (AMD EPYC).", "ωB97M-V single point of a molecule in our DFT code, with a search for lower electronic states, 4 runs (10 to 20 atoms): 19 to 20 s each on one H200.", "r²SCAN+rVV10 single point of a molecule in our DFT code, with a search for lower electronic states (20 atoms): 46 s on 16 vCPUs (AMD EPYC).", "rev-vdW-DF2 single point of a molecule in our DFT code, with a search for lower electronic states (20 atoms): 38 s on 16 vCPUs (AMD EPYC).", "RPBE single point of a molecule in our DFT code, with a search for lower electronic states (20 atoms): 16 s on 16 vCPUs (AMD EPYC).", "HSE06-D3(BJ) single point of a molecule in our DFT code, with a search for lower electronic states (20 atoms): 11 s on one H200.", "r²SCAN+rVV10 single point of the bulk crystal in our DFT code, with a search for lower electronic states (8 atoms): 5 s on 16 vCPUs (AMD EPYC).", "rev-vdW-DF2 single point of the bulk crystal in our DFT code, with a search for lower electronic states (8 atoms): 5 s on 16 vCPUs (AMD EPYC).", "RPBE single point of the bulk crystal in our DFT code, with a search for lower electronic states (8 atoms): 4 s on 16 vCPUs (AMD EPYC).", "HSE06-D3(BJ) single point of the bulk crystal in our DFT code, with a search for lower electronic states (8 atoms): 56 s on 16 vCPUs (AMD EPYC).", "ωB97M-V single point of the bulk crystal in our DFT code, with a search for lower electronic states (8 atoms): 18 s on one H200."]}